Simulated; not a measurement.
{"formula": "CeHf3O8", "space_group": "P-1", "property": "Raman spectrum", "method": {"name": "harmonic modes at Γ, from force constants, Born charges and Raman tensors by perturbation theory in r²SCAN, with Placzek's formula for a powder's areas at 532 nm and 300 K, off resonance", "program": "The DFT code, with our own scripts for the modes, their symmetries and their areas", "known_error": "In our tests on 40 insulators, half of 110 measured Raman lines were met within 1.4%, and nine in ten within 7%; the line of largest area was the one that is measured strongest in 8 of 10 crystals (whose spectra we took from memory), and no efficiency was set against a measured one."}, "notes": ["Strongest means of largest area. Widths aren't calculated, and a narrow line may stand taller.", "Only a few kinds of bond are examined in naming a mode's motion, so it may also stretch others.", "The values leave out spin–orbit coupling.", "The remaining notes are on the crystal's structure and ground state.", "The gap in r²SCAN is typically 20 to 30% too narrow, by our tests."], "caution": "Some of these results are doubtful; see the notes after them.", "values": {"lines_allowed_by_symmetry": 36, "strongest_line_cm-1": 675, "strongest_line_percent_of_area": 15, "strongest_line_efficiency_1e-9_per_cm_per_sr": 230, "total_efficiency_1e-9_per_cm_per_sr": 1600, "lines": [{"frequency_cm-1": 71, "symmetry": "Ag", "area_percent_of_strongest": 42, "kinetic_energy_and_motion": "O 49%, Hf 33%, Ce 19%"}, {"frequency_cm-1": 86, "symmetry": "Ag", "area_percent_of_strongest": 3, "kinetic_energy_and_motion": "Hf 55%, Ce 30%"}, {"frequency_cm-1": 92, "symmetry": "Ag", "area_percent_of_strongest": 4, "kinetic_energy_and_motion": "Hf 52%, Ce 36%"}, {"frequency_cm-1": 114, "symmetry": "Ag", "area_percent_of_strongest": 17, "kinetic_energy_and_motion": "Hf 73%, Ce 23%"}, {"frequency_cm-1": 125, "symmetry": "Ag", "area_percent_of_strongest": 20, "kinetic_energy_and_motion": "Hf 77%"}, {"frequency_cm-1": 130, "symmetry": "Ag", "area_percent_of_strongest": 7, "kinetic_energy_and_motion": "Hf 82%"}, {"frequency_cm-1": 148, "symmetry": "Ag", "area_percent_of_strongest": 21, "kinetic_energy_and_motion": "Hf 62%, O 22%, Ce 16%"}, {"frequency_cm-1": 151, "symmetry": "Ag", "area_percent_of_strongest": 18, "kinetic_energy_and_motion": "Hf 70%, O 23%"}, {"frequency_cm-1": 155, "symmetry": "Ag", "area_percent_of_strongest": 18, "kinetic_energy_and_motion": "Hf 59%, O 32%"}, {"frequency_cm-1": 178, "symmetry": "Ag", "area_percent_of_strongest": 12, "kinetic_energy_and_motion": "Hf 64%, Ce 25%"}, {"frequency_cm-1": 181, "symmetry": "Ag", "area_percent_of_strongest": 6, "kinetic_energy_and_motion": "Hf 88%"}, {"frequency_cm-1": 221, "symmetry": "Ag", "area_percent_of_strongest": 12, "kinetic_energy_and_motion": "Ce 39%, O 32%, Hf 29%"}, {"frequency_cm-1": 223, "symmetry": "Ag", "area_percent_of_strongest": 6, "kinetic_energy_and_motion": "Hf 47%, O 30%, Ce 23%"}, {"frequency_cm-1": 252, "symmetry": "Ag", "area_percent_of_strongest": 25, "kinetic_energy_and_motion": "O 65%, Hf 21%"}, {"frequency_cm-1": 266, "symmetry": "Ag", "area_percent_of_strongest": 11, "kinetic_energy_and_motion": "O 72%, Hf 20%"}, {"frequency_cm-1": 284, "symmetry": "Ag", "area_percent_of_strongest": 15, "kinetic_energy_and_motion": "O 65%, Hf 28%"}, {"frequency_cm-1": 290, "symmetry": "Ag", "area_percent_of_strongest": 23, "kinetic_energy_and_motion": "O 87%"}, {"frequency_cm-1": 304, "symmetry": "Ag", "area_percent_of_strongest": 27, "kinetic_energy_and_motion": "O 83%, Hf 15%"}, {"frequency_cm-1": 322, "symmetry": "Ag", "area_percent_of_strongest": 5, "kinetic_energy_and_motion": "O 90%"}, {"frequency_cm-1": 336, "symmetry": "Ag", "area_percent_of_strongest": 22, "kinetic_energy_and_motion": "O 95%"}, {"frequency_cm-1": 368, "symmetry": "Ag", "area_percent_of_strongest": 8, "kinetic_energy_and_motion": "O 98%"}, {"frequency_cm-1": 388, "symmetry": "Ag", "area_percent_of_strongest": 10, "kinetic_energy_and_motion": "O 99%"}, {"frequency_cm-1": 442, "symmetry": "Ag", "area_percent_of_strongest": 22, "kinetic_energy_and_motion": "O 99%; stretches Ce–O and Hf–O"}, {"frequency_cm-1": 462, "symmetry": "Ag", "area_percent_of_strongest": 22, "kinetic_energy_and_motion": "O 99%; stretches Hf–O"}, {"frequency_cm-1": 475, "symmetry": "Ag", "area_percent_of_strongest": 5, "kinetic_energy_and_motion": "O 99%; stretches Hf–O"}, {"frequency_cm-1": 487, "symmetry": "Ag", "area_percent_of_strongest": 19, "kinetic_energy_and_motion": "O 99%; stretches Hf–O"}, {"frequency_cm-1": 499, "symmetry": "Ag", "area_percent_of_strongest": 13, "kinetic_energy_and_motion": "O 99%"}, {"frequency_cm-1": 528, "symmetry": "Ag", "area_percent_of_strongest": 8, "kinetic_energy_and_motion": "O 99%; stretches Hf–O"}, {"frequency_cm-1": 531, "symmetry": "Ag", "area_percent_of_strongest": 8, "kinetic_energy_and_motion": "O 99%; stretches Hf–O"}, {"frequency_cm-1": 547, "symmetry": "Ag", "area_percent_of_strongest": 15, "kinetic_energy_and_motion": "O 99%; stretches Hf–O"}, {"frequency_cm-1": 560, "symmetry": "Ag", "area_percent_of_strongest": 17, "kinetic_energy_and_motion": "O 99%; stretches Hf–O"}, {"frequency_cm-1": 593, "symmetry": "Ag", "area_percent_of_strongest": 32, "kinetic_energy_and_motion": "O 99%; stretches Hf–O"}, {"frequency_cm-1": 614, "symmetry": "Ag", "area_percent_of_strongest": 38, "kinetic_energy_and_motion": "O 99%; stretches Hf–O"}, {"frequency_cm-1": 675, "symmetry": "Ag", "area_percent_of_strongest": 100, "kinetic_energy_and_motion": "O 99%; stretches Hf–O and Ce–O"}, {"frequency_cm-1": 716, "symmetry": "Ag", "area_percent_of_strongest": 6, "kinetic_energy_and_motion": "O 96%; stretches Hf–O"}, {"frequency_cm-1": 733, "symmetry": "Ag", "area_percent_of_strongest": 44, "kinetic_energy_and_motion": "O 99%; stretches Hf–O"}], "optical_modes_by_where_symmetry_allows_them": {"Raman": "36Ag", "infrared": "33Au"}, "mean_electronic_permittivity": 5.1}, "structure": {"cell": {"a": 5.239, "b": 5.429, "c": 10.404, "alpha": 89.47, "beta": 88.98, "gamma": 82.34}, "sites": [["Ce", "2i", 0.2369, 0.2131, 0.2633], ["Hf", "2i", 0.2225, 0.7101, 0.4822], ["Hf", "2i", 0.2289, 0.2222, 0.7698], ["Hf", "2i", 0.2333, 0.7095, 0.9865], ["O", "2i", 0.0119, 0.4838, 0.1216], ["O", "2i", 0.0455, 0.9601, 0.1212], ["O", "2i", 0.0505, 0.465, 0.6238], ["O", "2i", 0.065, 0.9808, 0.6203], ["O", "2i", 0.4281, 0.9067, 0.8629], ["O", "2i", 0.4434, 0.8539, 0.3464], ["O", "2i", 0.4483, 0.3687, 0.4094], ["O", "2i", 0.4683, 0.3985, 0.8906]], "relaxed_in": "r²SCAN", "starting_structure": "an ordered model of a disordered alloy, made by putting other elements into a structure from the Materials Project or the Crystallography Open Database and relaxing it with the learned potential PET-OMat"}, "ground_state": {"method": "r²SCAN", "program": "dft", "energy_above_hull_meV_per_atom": 62, "magnetic_order": "none"}, "notes_on_the_results": {"notes": ["In the vibration at 675 cm⁻¹, with the largest move of an atom taken as 0.1 Å, the first-order changes of length include −0.06 to +0.09 Å for Hf–O (2.01 to 2.36 Å long, and changing most at 2.08) and −0.10 to −0.03 Å for Ce–O (2.14 to 2.44 Å long, and changing most at 2.20).", "With a least direct gap of only 2.40 eV in r²SCAN, the Raman strengths are rough, and in our test a gap of 1.2 eV gave ZnO the wrong strongest line. They grow fast as a gap narrows, so any error in the gap shows in them, and a laser of 2.33 eV that is near the real gap, or above it, gives other strengths, by resonance.", "A separate calculation of its harmonic spectrum, by frozen waves, found no imaginary mode at its own wavevectors."]}, "run_times": {"this_property": ["r²SCAN DFPT Γ-point phonons, permittivity and Born charges with their ground state (24 atoms, 50 k-points, 72-point k-mesh for the field's response in a reduced basis): 28 min on 16 vCPUs (AMD EPYC).", "r²SCAN DFPT Raman tensors and χ⁽²⁾ with their ground state (24 atoms, 75 k-points, 144-point k-mesh for the field's response in a reduced basis): 2.8 h on 16 vCPUs (AMD EPYC).", "Together these used 52 vCPU-hours."]}}